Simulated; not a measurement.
{"formula": "YAuSe2", "space_group": "Pmn2_1", "property": "lattice thermal conductivity", "of": {"temperature_K": 300}, "method": {"name": "the phonons' Boltzmann equation with three-phonon, four-phonon and isotope scattering, and wave-like tunnelling between branches, on forces from r²SCAN+rVV10", "program": "The DFT code, phono3py 4.13 and FourPhonon 1.3, with our own scripts for the force constants", "known_error": "In our test of r²SCAN near 300 K on 7 crystals with such strongly damped phonons, it was typically a factor of 1.4 from the measured value, and mostly too low."}, "notes": ["The crystal is taken as perfectly ordered, and any mixing of its elements on one kind of site, as in a solid solution, would usually lower the conductivity, and greatly if their masses differ widely.", "The conductivity is a mean over directions, for the perfect lattice as it is at 0 K, whether or not that survives to this temperature.", "The force constants were fitted to the forces in 178 randomly displaced supercells, with Born charges found by perturbation theory with r²SCAN.", "The strongest bonds set the cubic forces' share, which says little of a loosely held atom.", "The carriers' medians are weighted by the heat that each mode carries, and that of the free path needn't be the product of the other two. These medians follow whichever modes still carry the heat, so more scattering can raise them.", "Branches are counted from the lowest at each wavevector.", "The phonons' mesh has 1,215 wavevectors, and a listed mode's share of the heat is that of all its equivalent wavevectors together. The modes nearest Γ also stand for the longer waves that the mesh misses, so their shares, and those of the lowest frequencies, depend on the mesh. The four-phonon rates are sampled at random, so the lifetime and share of a mode that is scattered mostly that way can be far off.", "Tunnelling between branches is in the conductivity, and is left out of the shares of the heat and of the medians.", "Wavevectors q are in the reciprocal axes of the conventional cell.", "The values leave out spin–orbit coupling.", "The remaining notes are on the crystal's structure and ground state.", "The gap in r²SCAN+rVV10 is typically 20 to 30% too narrow, by our tests.", "With spin–orbit coupling a gap in r²SCAN+rVV10 is usually too narrow, so it needn't be nearer the real one than the gap without."], "caution": "Some of these results are doubtful; see the notes after them.", "structure": {"cell": {"a": 4.243, "b": 7.33, "c": 6.412}, "sites": [["Y", "2a", 0, 0.2481, 0], ["Au", "2a", 0, 0.7626, 0.058], ["Se", "2a", 0, 0.5361, 0.3348], ["Se", "2a", 0, 0.9348, 0.7292]], "relaxed_in": "r²SCAN+rVV10", "starting_structure": "a calculated one from the Alexandria database"}, "values": {"conductivity_W_per_m_K": 0.89, "conductivity_by_axis_W_per_m_K": {"a": 0.96, "b": 0.92, "c": 0.78}, "isotopically_pure_conductivity_W_per_m_K": 0.89, "conductivity_in_100_nm_grains_W_per_m_K": 0.79, "conductivity_by_axis_within_one_100_nm_grain_W_per_m_K": {"a": 0.87, "b": 0.81, "c": 0.69}, "frequency_below_which_heat_is_carried_in_100_nm_grains_cm-1": {"50%": 60, "90%": 129}, "percent_of_heat_by_the_lowest_three_branches_in_100_nm_grains": 36, "lattice_thermal_diffusivity_mm2_per_s": 0.56, "isochoric_heat_capacity_MJ_per_m3_K": 1.6, "heat_carriers": {"median_free_path_nm": 3.3, "median_speed_km_per_s": 1.6, "median_lifetime_ps": 2.3, "percent_of_heat_capacity_that_carries_half_the_heat": 3.8}, "frequency_below_which_heat_is_carried_cm-1": {"50%": 52, "90%": 126}, "percent_of_heat_by_frequency_cm-1": {"0 to 20": 28, "20 to 40": 16, "40 to 60": 12, "60 to 80": 14, "80 to 100": 7, "100 to 120": 11, "120 to 140": 6, "140 to 160": 2, "over 160": 5}, "percent_of_heat_by_branch": {"1": 19, "2": 16, "3": 8, "4": 1, "5": 1, "6": 1, "7 to 24": 54}, "modes_that_carry_the_most_heat": [{"branch": 1, "at": "q = (0, 1/9, 0)", "equivalent_wavevectors": 2, "frequency_cm-1": 10, "speed_km_per_s": 2.0, "lifetime_ps": 61, "percent_of_heat": 1.9}, {"branch": 1, "at": "q = (1/15, 1/9, 1/9)", "equivalent_wavevectors": 8, "frequency_cm-1": 12, "speed_km_per_s": 1.7, "lifetime_ps": 24, "percent_of_heat": 1.9}, {"branch": 2, "at": "q = (0, 1/9, 1/9)", "equivalent_wavevectors": 4, "frequency_cm-1": 13, "speed_km_per_s": 1.7, "lifetime_ps": 40, "percent_of_heat": 1.7}, {"branch": 1, "at": "q = (1/15, 0, 1/9)", "equivalent_wavevectors": 4, "frequency_cm-1": 12, "speed_km_per_s": 1.4, "lifetime_ps": 52, "percent_of_heat": 1.6}, {"branch": 3, "at": "q = (0, 1/9, 0)", "equivalent_wavevectors": 2, "frequency_cm-1": 15, "speed_km_per_s": 2.8, "lifetime_ps": 25, "percent_of_heat": 1.6}, {"branch": 2, "at": "q = (1/15, 0, 0)", "equivalent_wavevectors": 2, "frequency_cm-1": 10, "speed_km_per_s": 1.9, "lifetime_ps": 53, "percent_of_heat": 1.6}, {"branch": 2, "at": "q = (1/15, 1/9, 1/9)", "equivalent_wavevectors": 8, "frequency_cm-1": 16, "speed_km_per_s": 1.6, "lifetime_ps": 22, "percent_of_heat": 1.5}, {"branch": 3, "at": "q = (0, 0, 1/9)", "equivalent_wavevectors": 2, "frequency_cm-1": 17, "speed_km_per_s": 2.7, "lifetime_ps": 18, "percent_of_heat": 1.3}], "heat_capacity_weighted_anharmonic_linewidth_percent_of_frequency": 4.7, "cubic_forces_at_classical_thermal_displacements_percent_of_harmonic": 24, "four_phonon_percent_of_heat_carrying_phonons_scattering": 18, "tunnelling_percent_of_conductivity": 18}, "ground_state": {"method": "r²SCAN+rVV10", "program": "dft", "energy_above_hull_meV_per_atom": 68, "magnetic_order": "none"}, "notes_on_the_results": {"notes": ["The conductivity would be 21% higher without four-phonon scattering, and unchanged in the relaxation-time approximation.", "Our own correction for the longest sound waves, which phono3py's mesh samples poorly, gives 7% of the conductivity.", "The grains' walls are taken to scatter every phonon. The conductivity in grains includes 0.16 W/(m K) of tunnelling, which was calculated again with the walls' scattering added to the modes' widths. The values by axis within one grain include tunnelling.", "Tunnelling isn't calculated again for the mean values without four-phonon scattering and with one isotope of each element, but is held at 0.16 W/(m K).", "By the fitted force constants, the lowest optical mode at Γ is 31 cm⁻¹, moving the atoms mostly along a, with 96% of its kinetic energy on Au; and the lowest mode of the waves that double the cell, at q = (1/2, 0, 1/2), is 19 cm⁻¹, with 79% of its kinetic energy on Au and 19% on Se. Under 40 cm⁻¹ the fit can be off by tens of cm⁻¹, and can hide a weak instability. A mode can be low because its atoms are heavy, so these shares needn't show which atom is held most loosely.", "At 300 K its phonons are strongly damped. Heat then also shifts their frequencies, which is left out, and can change the value by a third or more.", "A separate calculation of its harmonic spectrum, by frozen waves, found no imaginary mode at its own wavevectors."]}, "run_times": {"this_property": ["Drawing of randomly displaced supercells: 1 s on 4 vCPUs (AMD EPYC).", "r²SCAN+rVV10 single point, 146 runs: from 7 s (32 atoms, 2×2×2 k-mesh) to 27 s (40 atoms, 3×3×3 k-mesh) on 16 vCPUs (AMD EPYC), summing to 32 min.", "r²SCAN+rVV10 single point, 36 runs (24 atoms, 12 k-points): 22 to 28 s each on 4 vCPUs (AMD EPYC), summing to 15 min.", "r²SCAN DFPT permittivity and Born charges with their ground state (8 atoms, 90 k-points, further k-points of its own for the field's response): 44 s on 16 vCPUs (AMD EPYC).", "phono3py and FourPhonon, phonon Boltzmann transport with three-phonon scattering and randomly sampled four-phonon processes, after a fit of force constants to given forces (8 atoms, 1,215 three-phonon q-points): 3.7 min on 16 vCPUs (AMD EPYC).", "Together these used 11 vCPU-hours."]}}